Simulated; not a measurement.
{"formula": "Tl3Ce3PaS8", "space_group": "R-3m", "property": "band gap", "method": {"name": "HSE06, without phonons or spin–orbit coupling", "program": "dft", "known_error": "We have no test on such magnets, and in our tests on four magnetic dioxides of actinides HSE06 missed the measured gap by 0.3 eV on average."}, "notes": ["Whether the gap is direct is judged in the zone of the magnetic cell, which is twice as large as the crystal's primitive cell and folds its bands.", "Spin–orbit coupling, which is left out, splits a partly filled f shell, and may change this gap markedly.", "The remaining notes are on the crystal's structure and ground state.", "Few compounds of Pa have been made, so a missing competing phase is likelier than usual.", "r²SCAN leaves the 4f electron of trivalent Ce at the Fermi level, which can make an insulator a metal. A partly filled 4f shell has several states in r²SCAN, and a calculation can end in one that is up to 0.1 eV per atom above the lowest.", "A partly filled 5f shell has several states in r²SCAN, and a calculation can end in one that is up to 0.1 eV per atom above the lowest, with another gap and another ranking of the magnetic orders.", "r²SCAN puts the filled 5f levels of protactinium too high and the empty ones too low, so the real gap may be much wider than r²SCAN's.", "r²SCAN+rVV10 can choose the wrong magnetic order, or give one to a crystal that really has none."], "caution": "The crystal's structure or ground state is in some doubt; see the notes after the results.", "values": {"band_gap_eV": 1.95, "gap_type": "direct", "least_direct_gap_eV": 1.95, "band_gap_with_spin_orbit_eV": null}, "structure": {"cell": {"a": 8.352, "c": 22.153}, "sites": [["Tl", "9d", 0.5, 0, 0.5], ["Ce", "9e", 0.5, 0, 0], ["Pa", "3a", 0, 0, 0], ["S", "6c", 0, 0, 0.2651], ["S", "18h", 0.1598, 0.8402, 0.0666]], "relaxed_in": "r²SCAN+rVV10", "starting_structure": "a calculated one from the Alexandria database"}, "ground_state": {"method": "r²SCAN+rVV10", "program": "dft", "energy_above_hull_meV_per_atom": 49, "band_gap_eV": 0.56, "band_gap_with_spin_orbit_eV": 0.39, "magnetic_order": "antiferromagnetic", "kind_of_order_is_decided_in_this_method": false}, "notes_on_the_results": {"notes": ["HSE06 with spin–orbit coupling isn't set up here for magnets. The change that the coupling makes in r²SCAN+rVV10 would leave a gap of 1.78 eV, but what it does to this partly filled shell there needn't hold in HSE06.", "The remaining notes are on the crystal's structure and ground state.", "The ground state's moments on protactinium are the spins alone, without the orbital moments that spin–orbit coupling brings. The real moments on protactinium, and their order, may be quite different, or they may vanish.", "The ground state's band edges weren't searched for again with spin–orbit coupling, so its gap with that may be too wide."]}, "run_times": {"this_property": ["HSE06 single point with band energies, 2 runs (30 atoms, 16 k-points, bands at 2 k-points, spin-polarised): 13 to 18 min each on 32 vCPUs (Intel Xeon).", "PBEsol+U single point, with its SCF unconverged (30 atoms, 4 k-points, spin-polarised): 8.3 min on 4 vCPUs (Intel Xeon).", "PBEsol+U single point, 4 runs (30 atoms, 4 k-points, spin-polarised): 51 s to 10 min each on 4 vCPUs (Intel Xeon), summing to 27 min.", "PBEsol+U single point, 2 runs (30 atoms, 4 k-points, spin-polarised): 5.9 to 8.6 min each on 16 vCPUs.", "PBEsol+U search for the lowest filling of the orbitals (30 atoms, 4 k-points, spin-polarised, light settings): 5.3 min on 4 vCPUs (Intel Xeon).", "Together these used 23 vCPU-hours."]}}